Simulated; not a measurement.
{"formula": "MgGa2O4", "space_group": "P4_122", "property": "point defect", "of": {"defect": "Al on Mg's site"}, "method": {"name": "HSE06 supercell at one k-point, with the atoms held where r²SCAN left them after a search in PBEsol, and corrected for its size", "program": "VASP 6.6.1, with our DFT code for the band gap and the permittivities, and pydefect 0.10.1 for the correction"}, "notes": ["Charges from +1 to −1 were calculated, in a supercell of 112 atoms whose images lie 11.7 Å apart. There, at one mean-value k-point, away from Γ, VASP relaxed ten defect structures with PBEsol, and then, with r²SCAN, the best at each charge that the defect held. A relaxation stops, often at its first step in the second functional, once it is predicted to gain under 4 meV more in the first or 8 meV in the second, and that gain is counted. One that runs out of steps may have up to 50 meV left. The size correction (after Kumagai and Oba) uses a static permittivity of 9.5 to 9.6 by axis.", "Only the nearest neighbours are listed, so longer bonds may be left out.", "The remaining notes are on the crystal's structure and ground state.", "The gap in r²SCAN is typically 20 to 30% too narrow, by our tests."], "caution": "Some of these results are doubtful; see the notes after them.", "structure": {"cell": {"a": 5.849, "c": 8.264}, "sites": [["Mg", "4a", 0, 0.2448, 0], ["Ga", "4b", 0.5, 0.2427, 0], ["Ga", "4c", 0.2533, 0.2533, 0.375], ["O", "8d", 0.0106, 0.2579, 0.751], ["O", "8d", 0.258, 0.4865, 0.9899]], "relaxed_in": "r²SCAN", "starting_structure": "a calculated one from the Open Quantum Materials Database"}, "values": {"host_band_gap_eV": 4.76, "stable_charges": [1, 0], "further_charges_may_be_stable": true, "transition_levels": [{"charges": "+1/0", "above_valence_band_eV": 4.71, "below_conduction_band_eV": 0.04, "kind": "shallow donor"}]}, "ground_state": {"method": "r²SCAN", "program": "our DFT code", "energy_above_hull_meV_per_atom": 0, "magnetic_order": "none"}, "notes_on_the_results": {"notes": ["VASP then ran HSE06 on two of the defect's structures and on the perfect cell, with the atoms held. Those are the states that were stable in r²SCAN or might become so, and the hybrid hasn't tested any other charge. The valence-band top is the perfect cell's highest level, moved by r²SCAN's step from its k-point to the true top, and the gap of 4.8 eV is HSE06's by our DFT code.", "As the Fermi level rises through the gap, the defect's charge goes from +1 to 0. (+1/0) is shallow: no deeper state of its electron was found, and a hydrogen-like model with a calculated band mass of 0.3 free-electron masses binds it by roughly 0.045 eV. No negative state was found to be stable in the gap.", "Counting from the valence-band top, the study from r²SCAN's energies, in the same gap, has (+1/0) shallow, about 0.045 eV from the conduction-band bottom by a hydrogen-like model.", "At a charge of +1, it has 6 O at 1.92 to 1.95 Å, where Mg had 6 O at 2.04 to 2.07 Å.", "In HSE06 some of the charge is in a band at a charge of 0, so that state is left out.", "At a charge of −1 the extra electrons spread widely from each of the search's usual starting structures that settled in PBEsol, whose conduction band lies too low. So four distorted starting structures were relaxed again at a k-point where that band lies 0.81 eV higher. None gave a settled structure with those electrons localised in the gap. A DX centre isn't ruled out.", "These further numbers aren't settled. A state at a charge of 0 isn't counted, since some of the charge is in a band. If it is counted, then by HSE06's own states, at +1 and 0, (+1/0) lies 0.30 eV inside the conduction band. The energy of so spread an electron depends on the cell. At its one k-point, the perfect crystal's lowest empty level lies 0.66 eV above the conduction-band bottom, and the electron gains up to 0.12 eV by exchange with itself.", "A shallow level's depth isn't the hybrid's own, since the model takes its mass and permittivity from the study in r²SCAN. HSE06 often makes so wide a gap too narrow, by a few tenths of an eV or, in the widest, by over 2 eV, so levels may lie further from one edge or both than is given, and one just inside the true gap may be missed."], "on_the_method": {"known_error": "Twenty donors' levels were 0.13 eV from measured ones on average, but the eight deeper than 0.1 eV were 0.3 off and the worst 1.2."}}, "run_times": {"this_property": ["Our DFT code, r²SCAN single point (28 atoms, 36 k-points): 18 s on 4 vCPUs (AMD EPYC).", "Our DFT code, HSE06 single point (28 atoms, 32 k-points): 75 s on 16 vCPUs (AMD EPYC).", "Our DFT code, r²SCAN single point with band energies (28 atoms, 64 k-points, bands at 4 k-points): 19 s on 4 vCPUs (Intel Xeon).", "Our DFT code, r²SCAN DFPT Γ-point phonons, permittivity and Born charges with their ground state (28 atoms, 36 k-points, further k-points of its own for the field's response): 76 s on 16 vCPUs (AMD EPYC).", "pydefect, finite-size charge corrections, 11 runs: 2 to 3 s each on 4 vCPUs (AMD EPYC), summing to 23 s.", "Its runs, timed or not, include those on the perfect crystal, and the semilocal search for the defect's structures."]}}